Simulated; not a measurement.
{"material": "amorphous Ga₀.₆Ge₀.₄O₁.₇ on 4H-SiC", "family": "amorphous insulators on GaN and silicon carbide", "design": {"channel": "4H-SiC", "host": "Ga", "guest": "Ge", "share": 0.4, "nitrogen": 0}, "what": "one periodic stack of amorphous Ga₀.₆Ge₀.₄O₁.₇ and 4H-SiC(0001), with two interfaces", "formula": "Ga24C120Ge16H24O80Si120", "method": "Quenched from the melt with the learned potential PET-MAD, and partly relaxed in r²SCAN with the channel's inner planes held. The barriers use this stack's line-up, HSE06 edges for the channel, and dielectric-dependent PBE0 edges for the vibrating glass. The channel is two mirrored halves, whose backs are capped with hydrogen and face each other across a gap.", "check_against_measurements": {"summary": "Barriers for holes were compared with 18 photoemission values from three groups, mostly of simple oxides on GaN. A change of insulator within one group's values was 0.63 eV off, against 1.03 eV for predicting no change, but among the metal oxides alone it was hardly better than predicting no change. Barriers for electrons failed the same check (1.6 eV off, no better than no change), and oxynitrides, the interface's own dipole and the other properties are unchecked.", "properties": {"barrier for holes": {"bar": "missed, with an error in a change of 0.63 eV, where 0.5 was allowed and predicting no change gives 1.03", "least_change_taken_as_resolved": "0.65 eV"}}, "failed": {"barrier for electrons": "an error in a change of 1.63 eV, against a bar of 0.50 and 1.60 for predicting no change"}}, "known_limit": "Against 12 measured cases on GaN and SiC, ten of this method's conduction edges were within about 0.8 eV, as often high as low. MgO's was about 3 eV too low, and that of an oxide of Al and Ti 1.5 eV too high. So a change in the barrier for electrons between insulators was no better than predicting none.", "caveats": ["By our own rule, a cell is partly crystallised if its cations' strongest Bragg peak is over half a perfect crystal's. Glassy ones have 0.15 to 0.4 of it, and some lie between.", "The hybrid's gaps of these glasses can miss those of real films by about 2 eV either way. Silica's is 9.9 eV against a measured 8.9 (Afanas'ev and Stesmans, 2000), and MgO's barriers on GaN are 2.3 eV for holes and 0.1 for electrons, against a measured 1.2 and 2.8 (Supardan and colleagues, 2019)."], "quench_ps": 14.4, "partly_crystallised": false, "strongest_bragg_peak_of_the_cations": 0.268, "barriers_ev": {"electrons": -1.725, "holes": 4.266}, "r2scan_gap_at_one_k_point_ev": 0.245, "largest_force_left_ev_angstrom": 0.053, "structure_from_learned_potential": {"lattice_angstrom": [[9.228, 5.328, 0.0], [-9.228, 5.328, 0.0], [0.0, 0.0, 46.977]], "sites_fractional": [["Si", 0.0021, 0.5043, 0.5814], ["Si", 0.1673, 0.8329, 0.5837], ["Si", 0.9953, 0.9988, 0.5833], ["Si", 0.1673, 0.3329, 0.5834], ["Si", 0.3335, 0.6699, 0.5847], ["Si", 0.3298, 0.1645, 0.5848], ["Si", 0.5023, 0.5121, 0.5857], ["Si", 0.6671, 0.8407, 0.583], ["Si", 0.4989, 0.0038, 0.5836], ["Si", 0.6709, 0.3471, 0.5856], ["Si", 0.8364, 0.6712, 0.5809], ["Si", 0.8355, 0.1736, 0.5829], ["C", 0.1687, 0.6698, 0.5697], ["C", 0.3328, 0.0004, 0.5701], ["C", 0.165, 0.1657, 0.5703], ["C", 0.3332, 0.5031, 0.5707], ["C", 0.4989, 0.8369, 0.57], ["C", 0.4991, 0.3385, 0.5725], ["C", 0.6689, 0.6736, 0.5697], ["C", 0.8328, 0.0057, 0.5696], ["C", 0.6667, 0.1736, 0.5716], ["C", 0.8348, 0.5031, 0.5688], ["C", 0.004, 0.8375, 0.5695], ["C", 0.0013, 0.3361, 0.5694], ["Si", 0.1675, 0.6675, 0.5297], ["Si", 0.3331, 0.9998, 0.53], ["Si", 0.1666, 0.1664, 0.5302], ["Si", 0.3336, 0.5006, 0.5305], ["Si", 0.4994, 0.8337, 0.53], ["Si", 0.4997, 0.3345, 0.5312], ["Si", 0.6664, 0.6677, 0.5299], ["Si", 0.8331, 0.0009, 0.5297], ["Si", 0.6664, 0.1681, 0.5305], ["Si", 0.8329, 0.4998, 0.5293], ["Si", 0.0013, 0.8345, 0.5296], ["Si", 0.0002, 0.3334, 0.5295], ["C", 0.1667, 0.5, 0.5165], ["C", 0.3333, 0.8333, 0.5165], ["C", 0.1667, 1.0, 0.5165], ["C", 0.3333, 0.3333, 0.5165], ["C", 0.5, 0.6667, 0.5165], ["C", 0.5, 0.1667, 0.5165], ["C", 0.6667, 0.5, 0.5165], ["C", 0.8333, 0.8333, 0.5165], ["C", 0.6667, 1.0, 0.5165], ["C", 0.8333, 0.3333, 0.5165], ["C", 0.0, 0.6667, 0.5165], ["C", 0.0, 0.1667, 0.5165], ["Si", 0.1667, 0.5, 0.4762], ["Si", 0.3333, 0.8333, 0.4762], ["Si", 0.1667, 1.0, 0.4762], ["Si", 0.3333, 0.3333, 0.4762], ["Si", 0.5, 0.6667, 0.4762], ["Si", 0.5, 0.1667, 0.4762], ["Si", 0.6667, 0.5, 0.4762], ["Si", 0.8333, 0.8333, 0.4762], ["Si", 0.6667, 1.0, 0.4762], ["Si", 0.8333, 0.3333, 0.4762], ["Si", 0.0, 0.6667, 0.4762], ["Si", 0.0, 0.1667, 0.4762], ["C", 0.1667, 0.6667, 0.4627], ["C", 0.3333, 0.0, 0.4627], ["C", 0.1667, 0.1667, 0.4627], ["C", 0.3333, 0.5, 0.4627], ["C", 0.5, 0.8333, 0.4627], ["C", 0.5, 0.3333, 0.4627], ["C", 0.6667, 0.6667, 0.4627], ["C", 0.8333, 0.0, 0.4627], ["C", 0.6667, 0.1667, 0.4627], ["C", 0.8333, 0.5, 0.4627], ["C", 0.0, 0.8333, 0.4627], ["C", 0.0, 0.3333, 0.4627], ["Si", 0.1667, 0.6667, 0.4226], ["Si", 0.3333, 0.0, 0.4226], ["Si", 0.1667, 0.1667, 0.4226], ["Si", 0.3333, 0.5, 0.4226], ["Si", 0.5, 0.8333, 0.4226], ["Si", 0.5, 0.3333, 0.4226], ["Si", 0.6667, 0.6667, 0.4226], ["Si", 0.8333, 0.0, 0.4226], ["Si", 0.6667, 0.1667, 0.4226], ["Si", 0.8333, 0.5, 0.4226], ["Si", 0.0, 0.8333, 0.4226], ["Si", 0.0, 0.3333, 0.4226], ["C", 1.0, 0.5, 0.4093], ["C", 0.1667, 0.8333, 0.4093], ["C", 0.0, 0.0, 0.4093], ["C", 0.1667, 0.3333, 0.4093], ["C", 0.3333, 0.6667, 0.4093], ["C", 0.3333, 0.1667, 0.4093], ["C", 0.5, 0.5, 0.4093], ["C", 0.6667, 0.8333, 0.4093], ["C", 0.5, 1.0, 0.4093], ["C", 0.6667, 0.3333, 0.4093], ["C", 0.8333, 0.6667, 0.4093], ["C", 0.8333, 0.1667, 0.4093], ["Si", 1.0, 0.5, 0.369], ["Si", 0.1667, 0.8333, 0.369], ["Si", 0.0, 0.0, 0.369], ["Si", 0.1667, 0.3333, 0.369], ["Si", 0.3333, 0.6667, 0.369], ["Si", 0.3333, 0.1667, 0.369], ["Si", 0.5, 0.5, 0.369], ["Si", 0.6667, 0.8333, 0.369], ["Si", 0.5, 1.0, 0.369], ["Si", 0.6667, 0.3333, 0.369], ["Si", 0.8333, 0.6667, 0.369], ["Si", 0.8333, 0.1667, 0.369], ["C", 0.1667, 0.6667, 0.3555], ["C", 0.3333, 0.0, 0.3555], ["C", 0.1667, 0.1667, 0.3555], ["C", 0.3333, 0.5, 0.3555], ["C", 0.5, 0.8333, 0.3555], ["C", 0.5, 0.3333, 0.3555], ["C", 0.6667, 0.6667, 0.3555], ["C", 0.8333, 0.0, 0.3555], ["C", 0.6667, 0.1667, 0.3555], ["C", 0.8333, 0.5, 0.3555], ["C", 0.0, 0.8333, 0.3555], ["C", 0.0, 0.3333, 0.3555], ["H", 0.1667, 0.6667, 0.3328], ["H", 0.3333, 0.0, 0.3328], ["H", 0.1667, 0.1667, 0.3328], ["H", 0.3333, 0.5, 0.3328], ["H", 0.5, 0.8333, 0.3328], ["H", 0.5, 0.3333, 0.3328], ["H", 0.6667, 0.6667, 0.3328], ["H", 0.8333, 0.0, 0.3328], ["H", 0.6667, 0.1667, 0.3328], ["H", 0.8333, 0.5, 0.3328], ["H", 0.0, 0.8333, 0.3328], ["H", 0.0, 0.3333, 0.3328], ["Si", 0.005, 0.5067, 0.001], ["Si", 0.1671, 0.8364, 0.999], ["Si", 0.0019, 0.0004, 0.9983], ["Si", 0.1702, 0.3357, 0.9993], ["Si", 0.3365, 0.6708, 0.0003], ["Si", 0.335, 0.1696, 0.9993], ["Si", 0.502, 0.5033, 0.9995], ["Si", 0.6685, 0.8364, 0.9999], ["Si", 0.5024, 0.0031, 0.0005], ["Si", 0.6699, 0.338, 1.0], ["Si", 0.8356, 0.6691, 1.0], ["Si", 0.8362, 0.1744, 0.9981], ["C", 0.1705, 0.6714, 0.0134], ["C", 0.3352, 0.0035, 0.0127], ["C", 0.1678, 0.1683, 0.0129], ["C", 0.3351, 0.5027, 0.0132], ["C", 0.5024, 0.8365, 0.0143], ["C", 0.5024, 0.3363, 0.013], ["C", 0.6674, 0.6689, 0.0129], ["C", 0.8359, 0.0058, 0.0116], ["C", 0.6693, 0.1705, 0.0131], ["C", 0.8355, 0.5024, 0.014], ["C", 0.0014, 0.8359, 0.0139], ["C", 0.0036, 0.3367, 0.0128], ["Si", 0.1672, 0.6677, 0.0535], ["Si", 0.3333, 0.0007, 0.0531], ["Si", 0.1666, 0.1665, 0.0531], ["Si", 0.3335, 0.5004, 0.0533], ["Si", 0.5004, 0.8337, 0.0538], ["Si", 0.5005, 0.3338, 0.0533], ["Si", 0.6666, 0.667, 0.0533], ["Si", 0.834, 0.0014, 0.0527], ["Si", 0.6674, 0.1673, 0.0533], ["Si", 0.8336, 0.5005, 0.0537], ["Si", 0.0003, 0.8339, 0.0533], ["Si", 0.0006, 0.3334, 0.0532], ["C", 0.1667, 0.5, 0.0669], ["C", 0.3333, 0.8333, 0.0669], ["C", 0.1667, 1.0, 0.0669], ["C", 0.3333, 0.3333, 0.0669], ["C", 0.5, 0.6667, 0.0669], ["C", 0.5, 0.1667, 0.0669], ["C", 0.6667, 0.5, 0.0669], ["C", 0.8333, 0.8333, 0.0669], ["C", 0.6667, 1.0, 0.0669], ["C", 0.8333, 0.3333, 0.0669], ["C", 0.0, 0.6667, 0.0669], ["C", 0.0, 0.1667, 0.0669], ["Si", 0.1667, 0.5, 0.1072], ["Si", 0.3333, 0.8333, 0.1072], ["Si", 0.1667, 1.0, 0.1072], ["Si", 0.3333, 0.3333, 0.1072], ["Si", 0.5, 0.6667, 0.1072], ["Si", 0.5, 0.1667, 0.1072], ["Si", 0.6667, 0.5, 0.1072], ["Si", 0.8333, 0.8333, 0.1072], ["Si", 0.6667, 1.0, 0.1072], ["Si", 0.8333, 0.3333, 0.1072], ["Si", 0.0, 0.6667, 0.1072], ["Si", 0.0, 0.1667, 0.1072], ["C", 0.1667, 0.6667, 0.1206], ["C", 0.3333, 0.0, 0.1206], ["C", 0.1667, 0.1667, 0.1206], ["C", 0.3333, 0.5, 0.1206], ["C", 0.5, 0.8333, 0.1206], ["C", 0.5, 0.3333, 0.1206], ["C", 0.6667, 0.6667, 0.1206], ["C", 0.8333, 0.0, 0.1206], ["C", 0.6667, 0.1667, 0.1206], ["C", 0.8333, 0.5, 0.1206], ["C", 0.0, 0.8333, 0.1206], ["C", 0.0, 0.3333, 0.1206], ["Si", 0.1667, 0.6667, 0.1608], ["Si", 0.3333, 0.0, 0.1608], ["Si", 0.1667, 0.1667, 0.1608], ["Si", 0.3333, 0.5, 0.1608], ["Si", 0.5, 0.8333, 0.1608], ["Si", 0.5, 0.3333, 0.1608], ["Si", 0.6667, 0.6667, 0.1608], ["Si", 0.8333, 0.0, 0.1608], ["Si", 0.6667, 0.1667, 0.1608], ["Si", 0.8333, 0.5, 0.1608], ["Si", 0.0, 0.8333, 0.1608], ["Si", 0.0, 0.3333, 0.1608], ["C", 1.0, 0.5, 0.1741], ["C", 0.1667, 0.8333, 0.1741], ["C", 0.0, 0.0, 0.1741], ["C", 0.1667, 0.3333, 0.1741], ["C", 0.3333, 0.6667, 0.1741], ["C", 0.3333, 0.1667, 0.1741], ["C", 0.5, 0.5, 0.1741], ["C", 0.6667, 0.8333, 0.1741], ["C", 0.5, 1.0, 0.1741], ["C", 0.6667, 0.3333, 0.1741], ["C", 0.8333, 0.6667, 0.1741], ["C", 0.8333, 0.1667, 0.1741], ["Si", 1.0, 0.5, 0.2144], ["Si", 0.1667, 0.8333, 0.2144], ["Si", 0.0, 0.0, 0.2144], ["Si", 0.1667, 0.3333, 0.2144], ["Si", 0.3333, 0.6667, 0.2144], ["Si", 0.3333, 0.1667, 0.2144], ["Si", 0.5, 0.5, 0.2144], ["Si", 0.6667, 0.8333, 0.2144], ["Si", 0.5, 1.0, 0.2144], ["Si", 0.6667, 0.3333, 0.2144], ["Si", 0.8333, 0.6667, 0.2144], ["Si", 0.8333, 0.1667, 0.2144], ["C", 0.1667, 0.6667, 0.2278], ["C", 0.3333, 0.0, 0.2278], ["C", 0.1667, 0.1667, 0.2278], ["C", 0.3333, 0.5, 0.2278], ["C", 0.5, 0.8333, 0.2278], ["C", 0.5, 0.3333, 0.2278], ["C", 0.6667, 0.6667, 0.2278], ["C", 0.8333, 0.0, 0.2278], ["C", 0.6667, 0.1667, 0.2278], ["C", 0.8333, 0.5, 0.2278], ["C", 0.0, 0.8333, 0.2278], ["C", 0.0, 0.3333, 0.2278], ["H", 0.1667, 0.6667, 0.2506], ["H", 0.3333, 0.0, 0.2506], ["H", 0.1667, 0.1667, 0.2506], ["H", 0.3333, 0.5, 0.2506], ["H", 0.5, 0.8333, 0.2506], ["H", 0.5, 0.3333, 0.2506], ["H", 0.6667, 0.6667, 0.2506], ["H", 0.8333, 0.0, 0.2506], ["H", 0.6667, 0.1667, 0.2506], ["H", 0.8333, 0.5, 0.2506], ["H", 0.0, 0.8333, 0.2506], ["H", 0.0, 0.3333, 0.2506], ["O", 0.7731, 0.8463, 0.8857], ["O", 0.6325, 0.4481, 0.6698], ["O", 0.7893, 0.7218, 0.8249], ["Ge", 0.579, 0.2626, 0.6754], ["Ga", 0.5714, 0.3912, 0.7434], ["Ge", 0.4633, 0.739, 0.7792], ["O", 0.5873, 0.2609, 0.715], ["O", 0.052, 0.1386, 0.7519], ["Ga", 0.5939, 0.8182, 0.8871], ["O", 0.0119, 0.5044, 0.6162], ["O", 0.7105, 0.948, 0.8362], ["O", 0.8144, 0.4437, 0.8172], ["Ga", 0.8002, 0.3368, 0.7804], ["Ga", 0.8051, 0.1441, 0.8353], ["O", 0.2101, 0.8183, 0.835], ["O", 0.3498, 0.685, 0.9653], ["O", 0.4534, 0.5932, 0.675], ["Ge", 0.9999, 0.1688, 0.7848], ["O", 0.5362, 0.3146, 0.8655], ["O", 0.3391, 0.1852, 0.9643], ["O", 0.9735, 0.2786, 0.8521], ["O", 0.2015, 0.5652, 0.831], ["O", 0.3902, 0.1317, 0.6705], ["O", 0.655, 0.836, 0.965], ["Ga", 0.0187, 0.3497, 0.6347], ["O", 0.1165, 0.7377, 0.7329], ["O", 0.971, 0.7625, 0.9122], ["Ga", 0.4997, 0.7001, 0.64], ["Ga", 0.4066, 0.0355, 0.7877], ["Ga", 0.6972, 0.9478, 0.6938], ["O", 0.6917, 0.3831, 0.6201], ["O", 0.9665, 0.9789, 0.6171], ["O", 0.5858, 0.1475, 0.7673], ["Ge", 0.5029, 0.8402, 0.9515], ["O", 0.1858, 0.3376, 0.9642], ["O", 0.8403, 0.2031, 0.9629], ["Ga", 0.2091, 0.1302, 0.681], ["Ge", 0.7776, 0.55, 0.6427], ["Ga", 0.2825, 0.803, 0.8698], ["O", 0.4372, 0.7653, 0.8628], ["O", 0.6849, 0.3448, 0.9648], ["O", 0.8567, 0.6775, 0.6149], ["Ga", 0.2255, 0.1415, 0.748], ["Ge", 0.9719, 0.6085, 0.9017], ["Ga", 0.0574, 0.8191, 0.7633], ["O", 0.2406, 0.8296, 0.6723], ["O", 0.1393, 0.6478, 0.889], ["O", 0.2007, 0.0214, 0.7154], ["O", 0.4957, 0.704, 0.7454], ["O", 0.8478, 0.1968, 0.7951], ["O", 0.5561, 0.8789, 0.6655], ["O", 0.2355, 0.2954, 0.6942], ["O", 0.9608, 0.0186, 0.8067], ["Ge", 0.9011, 0.912, 0.6512], ["Ge", 0.8467, 0.3648, 0.9504], ["O", 0.6816, 0.1888, 0.6652], ["O", 0.8618, 0.756, 0.7669], ["Ga", 0.6923, 0.7465, 0.7463], ["O", 0.3413, 0.3365, 0.9128], ["O", 0.8702, 0.4263, 0.9147], ["O", 0.6598, 0.8589, 0.6177], ["O", 0.3134, 0.1348, 0.6186], ["Ge", 0.7805, 0.8768, 0.811], ["Ge", 0.1986, 0.7024, 0.808], ["O", 0.1527, 0.3185, 0.6177], ["Ga", 0.8268, 0.6071, 0.7961], ["Ge", 0.1223, 0.5632, 0.7447], ["Ge", 0.2431, 0.8796, 0.7081], ["Ga", 0.6722, 0.0378, 0.641], ["O", 0.7189, 0.451, 0.77], ["O", 0.159, 0.8355, 0.9648], ["O", 0.9577, 0.4184, 0.7549], ["O", 0.0354, 0.6821, 0.7908], ["O", 0.0008, 0.9888, 0.9639], ["Ge", 0.4815, 0.1299, 0.8542], ["Ge", 0.3391, 0.3374, 0.9495], ["O", 0.0024, 0.5066, 0.9661], ["O", 0.762, 0.7223, 0.6587], ["O", 0.5039, 0.851, 0.9153], ["O", 0.8394, 0.0289, 0.6643], ["O", 0.126, 0.4845, 0.6624], ["Ga", 0.1098, 0.6523, 0.6482], ["O", 0.224, 0.9908, 0.7718], ["O", 0.7383, 0.8171, 0.7096], ["O", 0.5162, 0.5498, 0.6193], ["O", 0.6859, 0.861, 0.7794], ["O", 0.505, 0.9939, 0.9656], ["O", 0.68, 0.1954, 0.8535], ["O", 0.437, 0.1392, 0.8195], ["O", 0.4012, 0.8571, 0.795], ["Ga", 0.3243, 0.9904, 0.6391], ["O", 0.4902, 0.4916, 0.9645], ["O", 0.4977, 0.0111, 0.6194], ["O", 0.7173, 0.0743, 0.7218], ["O", 0.396, 0.2862, 0.7579], ["O", 0.8385, 0.6708, 0.9658], ["Ga", 0.6306, 0.6283, 0.6899], ["O", 0.8341, 0.5696, 0.8721], ["Ge", 0.5779, 0.1006, 0.7309], ["Ga", 0.2596, 0.4735, 0.6872], ["Ga", 0.7621, 0.6966, 0.8664], ["O", 0.296, 0.4095, 0.8533], ["O", 0.8406, 0.1872, 0.6187], ["Ga", 0.9957, 0.8263, 0.9492], ["O", 0.2197, 0.5577, 0.7171], ["O", 0.9286, 0.5873, 0.6632], ["O", 0.1772, 0.8224, 0.6194], ["O", 0.0696, 0.9617, 0.6661], ["O", 0.2385, 0.6239, 0.7756], ["O", 0.4106, 0.9426, 0.7254], ["O", 0.4809, 0.637, 0.8065], ["Ga", 0.738, 0.3946, 0.8531], ["Ga", 0.416, 0.6098, 0.8424], ["O", 0.3377, 0.6794, 0.6196], ["Ge", 0.1361, 0.3752, 0.8347], ["Ga", 0.4286, 0.3974, 0.8797], ["O", 0.1487, 0.3171, 0.8006], ["O", 0.5543, 0.5884, 0.8681], ["O", 0.3854, 0.9998, 0.8786], ["O", 0.6353, 0.563, 0.7261]]}, "structure_after_r2scan": {"lattice_angstrom": [[9.228, 5.328, 0.0], [-9.228, 5.328, 0.0], [0.0, 0.0, 46.977]], "sites_fractional": [["Si", 0.0027, 0.5017, 0.5832], ["Si", 0.1672, 0.832, 0.5834], ["Si", 0.998, 0.9994, 0.5831], ["Si", 0.1678, 0.3307, 0.5833], ["Si", 0.3331, 0.6644, 0.5846], ["Si", 0.3341, 0.1665, 0.5835], ["Si", 0.4992, 0.5037, 0.5844], ["Si", 0.6692, 0.8347, 0.5824], ["Si", 0.5003, 0.999, 0.5824], ["Si", 0.6676, 0.3419, 0.5845], ["Si", 0.8356, 0.671, 0.5824], ["Si", 0.8312, 0.1657, 0.5827], ["C", 0.1678, 0.6664, 0.5704], ["C", 0.334, 0.9991, 0.5697], ["C", 0.1667, 0.1648, 0.5701], ["C", 0.3325, 0.4994, 0.5701], ["C", 0.5005, 0.8325, 0.5703], ["C", 0.5, 0.3363, 0.5708], ["C", 0.6678, 0.6679, 0.5698], ["C", 0.8331, 0.0017, 0.5692], ["C", 0.6661, 0.1706, 0.5712], ["C", 0.8362, 0.5033, 0.5705], ["C", 0.002, 0.8348, 0.5699], ["C", 0.9992, 0.3328, 0.5703], ["Si", 0.167, 0.6664, 0.53], ["Si", 0.3332, 0.9996, 0.5297], ["Si", 0.1667, 0.1662, 0.5299], ["Si", 0.3332, 0.4997, 0.5301], ["Si", 0.4998, 0.8326, 0.5299], ["Si", 0.4998, 0.334, 0.5303], ["Si", 0.6666, 0.6667, 0.5297], ["Si", 0.8333, 0.0004, 0.5294], ["Si", 0.6664, 0.1677, 0.5301], ["Si", 0.8338, 0.5006, 0.5299], ["Si", 0.0005, 0.8336, 0.5297], ["Si", 0.9998, 0.3331, 0.5298], ["C", 0.1667, 0.5, 0.5165], ["C", 0.3333, 0.8333, 0.5165], ["C", 0.1667, 1.0, 0.5165], ["C", 0.3333, 0.3333, 0.5165], ["C", 0.5, 0.6667, 0.5165], ["C", 0.5, 0.1667, 0.5165], ["C", 0.6667, 0.5, 0.5165], ["C", 0.8333, 0.8333, 0.5165], ["C", 0.6667, 1.0, 0.5165], ["C", 0.8333, 0.3333, 0.5165], ["C", 0.0, 0.6667, 0.5165], ["C", 0.0, 0.1667, 0.5165], ["Si", 0.1667, 0.5, 0.4762], ["Si", 0.3333, 0.8333, 0.4762], ["Si", 0.1667, 1.0, 0.4762], ["Si", 0.3333, 0.3333, 0.4762], ["Si", 0.5, 0.6667, 0.4762], ["Si", 0.5, 0.1667, 0.4762], ["Si", 0.6667, 0.5, 0.4762], ["Si", 0.8333, 0.8333, 0.4762], ["Si", 0.6667, 1.0, 0.4762], ["Si", 0.8333, 0.3333, 0.4762], ["Si", 0.0, 0.6667, 0.4762], ["Si", 0.0, 0.1667, 0.4762], ["C", 0.1667, 0.6667, 0.4627], ["C", 0.3333, 0.0, 0.4627], ["C", 0.1667, 0.1667, 0.4627], ["C", 0.3333, 0.5, 0.4627], ["C", 0.5, 0.8333, 0.4627], ["C", 0.5, 0.3333, 0.4627], ["C", 0.6667, 0.6667, 0.4627], ["C", 0.8333, 0.0, 0.4627], ["C", 0.6667, 0.1667, 0.4627], ["C", 0.8333, 0.5, 0.4627], ["C", 0.0, 0.8333, 0.4627], ["C", 0.0, 0.3333, 0.4627], ["Si", 0.1667, 0.6667, 0.4226], ["Si", 0.3333, 0.0, 0.4226], ["Si", 0.1667, 0.1667, 0.4226], ["Si", 0.3333, 0.5, 0.4226], ["Si", 0.5, 0.8333, 0.4226], ["Si", 0.5, 0.3333, 0.4226], ["Si", 0.6667, 0.6667, 0.4226], ["Si", 0.8333, 0.0, 0.4226], ["Si", 0.6667, 0.1667, 0.4226], ["Si", 0.8333, 0.5, 0.4226], ["Si", 0.0, 0.8333, 0.4226], ["Si", 0.0, 0.3333, 0.4226], ["C", 1.0, 0.5, 0.4093], ["C", 0.1667, 0.8333, 0.4093], ["C", 0.0, 0.0, 0.4093], ["C", 0.1667, 0.3333, 0.4093], ["C", 0.3333, 0.6667, 0.4093], ["C", 0.3333, 0.1667, 0.4093], ["C", 0.5, 0.5, 0.4093], ["C", 0.6667, 0.8333, 0.4093], ["C", 0.5, 1.0, 0.4093], ["C", 0.6667, 0.3333, 0.4093], ["C", 0.8333, 0.6667, 0.4093], ["C", 0.8333, 0.1667, 0.4093], ["Si", 1.0, 0.5, 0.369], ["Si", 0.1667, 0.8333, 0.369], ["Si", 0.0, 0.0, 0.369], ["Si", 0.1667, 0.3333, 0.369], ["Si", 0.3333, 0.6667, 0.369], ["Si", 0.3333, 0.1667, 0.369], ["Si", 0.5, 0.5, 0.369], ["Si", 0.6667, 0.8333, 0.369], ["Si", 0.5, 1.0, 0.369], ["Si", 0.6667, 0.3333, 0.369], ["Si", 0.8333, 0.6667, 0.369], ["Si", 0.8333, 0.1667, 0.369], ["C", 0.1667, 0.6667, 0.3555], ["C", 0.3333, 0.0, 0.3555], ["C", 0.1667, 0.1667, 0.3555], ["C", 0.3333, 0.5, 0.3555], ["C", 0.5, 0.8333, 0.3555], ["C", 0.5, 0.3333, 0.3555], ["C", 0.6667, 0.6667, 0.3555], ["C", 0.8333, 0.0, 0.3555], ["C", 0.6667, 0.1667, 0.3555], ["C", 0.8333, 0.5, 0.3555], ["C", 0.0, 0.8333, 0.3555], ["C", 0.0, 0.3333, 0.3555], ["H", 0.1667, 0.6667, 0.3328], ["H", 0.3333, 0.0, 0.3328], ["H", 0.1667, 0.1667, 0.3328], ["H", 0.3333, 0.5, 0.3328], ["H", 0.5, 0.8333, 0.3328], ["H", 0.5, 0.3333, 0.3328], ["H", 0.6667, 0.6667, 0.3328], ["H", 0.8333, 0.0, 0.3328], ["H", 0.6667, 0.1667, 0.3328], ["H", 0.8333, 0.5, 0.3328], ["H", 0.0, 0.8333, 0.3328], ["H", 0.0, 0.3333, 0.3328], ["Si", 0.0005, 0.5014, 0.0008], ["Si", 0.164, 0.8314, 0.9989], ["Si", 0.999, 0.9949, 0.9981], ["Si", 0.1662, 0.3313, 1.0], ["Si", 0.3337, 0.6667, 0.0003], ["Si", 0.3319, 0.1646, 0.0002], ["Si", 0.4984, 0.4985, 0.9997], ["Si", 0.666, 0.8324, 0.0], ["Si", 0.4996, 0.9997, 0.0008], ["Si", 0.6655, 0.3328, 0.001], ["Si", 0.8314, 0.6636, 0.0003], ["Si", 0.8325, 0.1673, 0.9993], ["C", 0.1672, 0.6666, 0.0129], ["C", 0.3321, 0.9987, 0.0127], ["C", 0.1644, 0.1637, 0.0129], ["C", 0.3323, 0.4993, 0.0132], ["C", 0.5, 0.833, 0.0141], ["C", 0.4991, 0.3326, 0.0133], ["C", 0.6644, 0.665, 0.0128], ["C", 0.8339, 0.0005, 0.0118], ["C", 0.6662, 0.166, 0.0136], ["C", 0.8325, 0.4984, 0.0141], ["C", 0.9986, 0.8312, 0.0137], ["C", 0.0002, 0.3327, 0.0129], ["Si", 0.1665, 0.6667, 0.0534], ["Si", 0.3326, 0.9997, 0.0533], ["Si", 0.1657, 0.1655, 0.0532], ["Si", 0.3332, 0.5, 0.0534], ["Si", 0.5, 0.8331, 0.0538], ["Si", 0.5, 0.3333, 0.0535], ["Si", 0.6659, 0.6662, 0.0533], ["Si", 0.8337, 0.0003, 0.0529], ["Si", 0.6667, 0.1664, 0.0536], ["Si", 0.8333, 0.4999, 0.0538], ["Si", 1.0, 0.8332, 0.0533], ["Si", 0.0001, 0.3329, 0.0534], ["C", 0.1667, 0.5, 0.0669], ["C", 0.3333, 0.8333, 0.0669], ["C", 0.1667, 1.0, 0.0669], ["C", 0.3333, 0.3333, 0.0669], ["C", 0.5, 0.6667, 0.0669], ["C", 0.5, 0.1667, 0.0669], ["C", 0.6667, 0.5, 0.0669], ["C", 0.8333, 0.8333, 0.0669], ["C", 0.6667, 1.0, 0.0669], ["C", 0.8333, 0.3333, 0.0669], ["C", 0.0, 0.6667, 0.0669], ["C", 0.0, 0.1667, 0.0669], ["Si", 0.1667, 0.5, 0.1072], ["Si", 0.3333, 0.8333, 0.1072], ["Si", 0.1667, 1.0, 0.1072], ["Si", 0.3333, 0.3333, 0.1072], ["Si", 0.5, 0.6667, 0.1072], ["Si", 0.5, 0.1667, 0.1072], ["Si", 0.6667, 0.5, 0.1072], ["Si", 0.8333, 0.8333, 0.1072], ["Si", 0.6667, 1.0, 0.1072], ["Si", 0.8333, 0.3333, 0.1072], ["Si", 0.0, 0.6667, 0.1072], ["Si", 0.0, 0.1667, 0.1072], ["C", 0.1667, 0.6667, 0.1206], ["C", 0.3333, 0.0, 0.1206], ["C", 0.1667, 0.1667, 0.1206], ["C", 0.3333, 0.5, 0.1206], ["C", 0.5, 0.8333, 0.1206], ["C", 0.5, 0.3333, 0.1206], ["C", 0.6667, 0.6667, 0.1206], ["C", 0.8333, 0.0, 0.1206], ["C", 0.6667, 0.1667, 0.1206], ["C", 0.8333, 0.5, 0.1206], ["C", 0.0, 0.8333, 0.1206], ["C", 0.0, 0.3333, 0.1206], ["Si", 0.1667, 0.6667, 0.1608], ["Si", 0.3333, 0.0, 0.1608], ["Si", 0.1667, 0.1667, 0.1608], ["Si", 0.3333, 0.5, 0.1608], ["Si", 0.5, 0.8333, 0.1608], ["Si", 0.5, 0.3333, 0.1608], ["Si", 0.6667, 0.6667, 0.1608], ["Si", 0.8333, 0.0, 0.1608], ["Si", 0.6667, 0.1667, 0.1608], ["Si", 0.8333, 0.5, 0.1608], ["Si", 0.0, 0.8333, 0.1608], ["Si", 0.0, 0.3333, 0.1608], ["C", 1.0, 0.5, 0.1741], ["C", 0.1667, 0.8333, 0.1741], ["C", 0.0, 0.0, 0.1741], ["C", 0.1667, 0.3333, 0.1741], ["C", 0.3333, 0.6667, 0.1741], ["C", 0.3333, 0.1667, 0.1741], ["C", 0.5, 0.5, 0.1741], ["C", 0.6667, 0.8333, 0.1741], ["C", 0.5, 1.0, 0.1741], ["C", 0.6667, 0.3333, 0.1741], ["C", 0.8333, 0.6667, 0.1741], ["C", 0.8333, 0.1667, 0.1741], ["Si", 1.0, 0.5, 0.2144], ["Si", 0.1667, 0.8333, 0.2144], ["Si", 0.0, 0.0, 0.2144], ["Si", 0.1667, 0.3333, 0.2144], ["Si", 0.3333, 0.6667, 0.2144], ["Si", 0.3333, 0.1667, 0.2144], ["Si", 0.5, 0.5, 0.2144], ["Si", 0.6667, 0.8333, 0.2144], ["Si", 0.5, 1.0, 0.2144], ["Si", 0.6667, 0.3333, 0.2144], ["Si", 0.8333, 0.6667, 0.2144], ["Si", 0.8333, 0.1667, 0.2144], ["C", 0.1667, 0.6667, 0.2278], ["C", 0.3333, 0.0, 0.2278], ["C", 0.1667, 0.1667, 0.2278], ["C", 0.3333, 0.5, 0.2278], ["C", 0.5, 0.8333, 0.2278], ["C", 0.5, 0.3333, 0.2278], ["C", 0.6667, 0.6667, 0.2278], ["C", 0.8333, 0.0, 0.2278], ["C", 0.6667, 0.1667, 0.2278], ["C", 0.8333, 0.5, 0.2278], ["C", 0.0, 0.8333, 0.2278], ["C", 0.0, 0.3333, 0.2278], ["H", 0.1667, 0.6667, 0.2506], ["H", 0.3333, 0.0, 0.2506], ["H", 0.1667, 0.1667, 0.2506], ["H", 0.3333, 0.5, 0.2506], ["H", 0.5, 0.8333, 0.2506], ["H", 0.5, 0.3333, 0.2506], ["H", 0.6667, 0.6667, 0.2506], ["H", 0.8333, 0.0, 0.2506], ["H", 0.6667, 0.1667, 0.2506], ["H", 0.8333, 0.5, 0.2506], ["H", 0.0, 0.8333, 0.2506], ["H", 0.0, 0.3333, 0.2506], ["O", 0.7312, 0.783, 0.8858], ["O", 0.5807, 0.3829, 0.671], ["O", 0.7387, 0.6524, 0.8249], ["Ge", 0.5368, 0.2016, 0.6761], ["Ga", 0.5192, 0.3053, 0.7449], ["Ge", 0.4149, 0.6812, 0.7802], ["O", 0.545, 0.1892, 0.7153], ["O", 0.0101, 0.0794, 0.7528], ["Ga", 0.563, 0.7771, 0.8887], ["O", 0.0075, 0.4901, 0.6188], ["O", 0.663, 0.8802, 0.8368], ["O", 0.763, 0.3698, 0.8191], ["Ga", 0.7423, 0.256, 0.7818], ["Ga", 0.7624, 0.0768, 0.8371], ["O", 0.1733, 0.7536, 0.8354], ["O", 0.348, 0.6818, 0.965], ["O", 0.3952, 0.5197, 0.6761], ["Ge", 0.9557, 0.0991, 0.7863], ["O", 0.495, 0.2501, 0.8654], ["O", 0.3345, 0.1762, 0.965], ["O", 0.9326, 0.2036, 0.8539], ["O", 0.1506, 0.4947, 0.8329], ["O", 0.3469, 0.062, 0.6703], ["O", 0.6521, 0.8324, 0.9649], ["Ga", 0.0004, 0.3152, 0.633], ["O", 0.0687, 0.656, 0.7358], ["O", 0.954, 0.7309, 0.9125], ["Ga", 0.4645, 0.6421, 0.6421], ["Ga", 0.3588, 0.9854, 0.7835], ["Ga", 0.669, 0.8728, 0.6923], ["O", 0.6777, 0.3697, 0.6193], ["O", 0.9787, 0.9881, 0.6175], ["O", 0.5583, 0.0786, 0.7667], ["Ge", 0.5007, 0.8384, 0.952], ["O", 0.1785, 0.3305, 0.9647], ["O", 0.8328, 0.1872, 0.9638], ["Ga", 0.1467, 0.0407, 0.6796], ["Ge", 0.7316, 0.5192, 0.6431], ["Ga", 0.2443, 0.7459, 0.8708], ["O", 0.3935, 0.6974, 0.8672], ["O", 0.6754, 0.3333, 0.9657], ["O", 0.8392, 0.6807, 0.6182], ["Ga", 0.1657, 0.054, 0.7475], ["Ge", 0.9413, 0.5697, 0.9033], ["Ga", 0.9965, 0.7329, 0.7646], ["O", 0.1895, 0.7308, 0.6781], ["O", 0.102, 0.5948, 0.8897], ["O", 0.1422, 0.9367, 0.7149], ["O", 0.4377, 0.6268, 0.7475], ["O", 0.8071, 0.1298, 0.7973], ["O", 0.5281, 0.8175, 0.6642], ["O", 0.1889, 0.2111, 0.6945], ["O", 0.9098, 0.9419, 0.8063], ["Ge", 0.8573, 0.8558, 0.6425], ["Ge", 0.8332, 0.3441, 0.952], ["O", 0.6437, 0.1322, 0.6663], ["O", 0.8009, 0.6691, 0.7672], ["Ga", 0.6309, 0.6631, 0.7474], ["O", 0.3205, 0.314, 0.9142], ["O", 0.8425, 0.3883, 0.9155], ["O", 0.6777, 0.8427, 0.6179], ["O", 0.336, 0.1527, 0.6178], ["Ge", 0.7277, 0.8053, 0.8111], ["Ge", 0.1469, 0.6306, 0.8092], ["O", 0.156, 0.3183, 0.6177], ["Ga", 0.771, 0.5285, 0.798], ["Ge", 0.07, 0.4809, 0.7472], ["Ge", 0.1936, 0.7998, 0.7111], ["Ga", 0.6543, 0.9932, 0.6415], ["O", 0.6587, 0.3707, 0.7727], ["O", 0.1536, 0.826, 0.9645], ["O", 0.9003, 0.3454, 0.757], ["O", 0.9796, 0.6075, 0.7938], ["O", 0.9958, 0.9775, 0.9636], ["Ge", 0.4429, 0.0682, 0.8527], ["Ge", 0.3299, 0.3259, 0.9509], ["O", 0.9904, 0.4934, 0.9655], ["O", 0.6935, 0.6542, 0.6595], ["O", 0.5059, 0.8526, 0.9153], ["O", 0.8083, 0.9718, 0.6639], ["O", 0.0691, 0.4114, 0.6668], ["Ga", 0.0511, 0.5794, 0.6565], ["O", 0.1551, 0.9072, 0.7727], ["O", 0.6817, 0.7299, 0.711], ["O", 0.5065, 0.5214, 0.6189], ["O", 0.6365, 0.7924, 0.7792], ["O", 0.502, 0.9911, 0.9657], ["O", 0.6405, 0.1317, 0.8549], ["O", 0.4071, 0.0776, 0.8175], ["O", 0.3483, 0.7985, 0.7918], ["Ga", 0.3293, 0.9918, 0.6327], ["O", 0.483, 0.4825, 0.9643], ["O", 0.4985, 0.9943, 0.6183], ["O", 0.6726, 0.9934, 0.7204], ["O", 0.3523, 0.158, 0.7597], ["O", 0.8309, 0.6606, 0.966], ["Ga", 0.5686, 0.5428, 0.6912], ["O", 0.7969, 0.5151, 0.8731], ["Ge", 0.5404, 0.0281, 0.7301], ["Ga", 0.2058, 0.39, 0.6887], ["Ga", 0.717, 0.6331, 0.8666], ["O", 0.254, 0.3448, 0.8545], ["O", 0.8268, 0.1638, 0.6188], ["Ga", 0.9881, 0.812, 0.9494], ["O", 0.163, 0.4497, 0.7221], ["O", 0.8699, 0.5342, 0.6654], ["O", 0.1758, 0.8306, 0.6184], ["O", 0.0015, 0.8764, 0.6652], ["O", 0.1839, 0.5475, 0.7781], ["O", 0.3615, 0.8801, 0.7291], ["O", 0.4355, 0.5888, 0.8091], ["Ga", 0.6998, 0.3332, 0.8561], ["Ga", 0.3732, 0.5472, 0.8451], ["O", 0.3348, 0.6608, 0.6192], ["Ge", 0.0934, 0.3072, 0.8363], ["Ga", 0.3918, 0.3362, 0.8801], ["O", 0.106, 0.2421, 0.8029], ["O", 0.5151, 0.5201, 0.8662], ["O", 0.3423, 0.9426, 0.8775], ["O", 0.5549, 0.4715, 0.7284]]}, "definitions": "The barrier for holes is the channel's valence edge less the insulator's, and that for electrons is the insulator's conduction edge less the channel's. By our own rule, the glass's valence edge passes over one filled level for every 20 anions, which in oxides usually puts it 0.2 to 0.7 eV under the highest, and with nitrogen can put it further. Its conduction edge passes over up to as many empty levels that are spread over fewer than ten atoms.", "run_times": ["r²SCAN and HSE06 on the channel's crystal (8 atoms): 8 s on 16 vCPUs (Intel Xeon).", "melt, quench and vibrations of the glass with PET-MAD, 6 runs (116 atoms): 2,116 to 2,447 s each on 4 vCPUs (AMD EPYC).", "r²SCAN relaxation of the glass in the DFT code, 6 runs (116 atoms): 174 to 456 s each on 16 vCPUs (AMD EPYC, Intel Xeon).", "levels of the glass in the DFT code, once with HSE06 and twice with dielectric-dependent PBE0, 6 runs (116 atoms): 401 to 1,393 s each on 16 vCPUs (AMD EPYC).", "melt and quench of the insulator on the channel with PET-MAD, 10 runs (288 atoms): 1,016 to 2,213 s each on 16 vCPUs (AMD EPYC).", "r²SCAN relaxation of the stack in the DFT code, 10 runs (384 atoms): 258 to 813 s each on 16 vCPUs (Intel Xeon)."]}